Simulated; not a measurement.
{"material": "amorphous Hf₃₀Nb₂₇Ti₂₃La₂₀ oxide", "nominal_atomic_percent": {"Hf": 9.88, "La": 6.59, "Nb": 8.9, "O": 67.05, "Ti": 7.58}, "how_its_cells_were_made": "The learned potential PET-MAD-S 1.6 cooled 6 melts of about 102 atoms (starting temperature 4100 to 4500 K) at 91 to 99 K/ps, with its pressure corrected to DFT's, to 45% of their starting temperature, and then to 300 K in a few ps. VASP, in r²SCAN+rVV10 without spin, then relaxed each glass's atoms and volume at 0 K. Springs kept the hot anions from pairing. So fast a quench leaves more disorder than a real glass has, and the composition may really crystallise or unmix.", "cell": "Number 5 of 6. One cell's values scatter about the glass's.", "atoms_in_the_cell": {"Hf": 10, "La": 7, "Nb": 9, "O": 69, "Ti": 8}, "structure": {"method": "A learned potential's quench, last relaxed in r²SCAN+rVV10 by our DFT code.", "cubic_cell_side_angstrom": 11.151, "positions_angstrom": {"Hf": [[9.08, 4.87, 1.95], [2.89, 10.65, 4.49], [0.2, 9.0, 9.17], [4.21, 1.47, 0.14], [8.24, 9.53, 6.34], [3.92, 9.45, 10.11], [7.61, 8.44, 2.94], [6.28, 8.04, 8.17], [2.94, 7.5, 7.07], [9.73, 0.51, 7.98]], "La": [[4.6, 1.37, 7.8], [5.87, 6.51, 0.27], [1.07, 2.64, 3.14], [7.3, 10.56, 10.59], [2.03, 6.83, 2.9], [8.76, 2.76, 5.23], [1.45, 10.38, 1.29]], "Nb": [[0.18, 4.53, 10.57], [6.42, 4.74, 7.74], [10.06, 7.76, 1.04], [7.02, 2.47, 1.69], [3.7, 4.74, 5.86], [2.95, 4.35, 9.41], [9.83, 6.5, 4.63], [9.84, 1.93, 0.79], [8.71, 3.16, 9.21]], "O": [[8.55, 1.14, 9.51], [5.27, 6.45, 6.56], [1.32, 8.52, 7.42], [2.14, 2.66, 8.14], [10.57, 7.19, 8.76], [3.66, 8.91, 5.65], [6.91, 4.36, 1.87], [2.5, 4.43, 2.82], [9.41, 9.03, 2.27], [10.32, 4.51, 8.97], [7.56, 9.99, 4.31], [8.1, 5.02, 8.84], [2.22, 3.73, 5.54], [3.97, 10.63, 0.91], [6.45, 9.38, 1.55], [9.34, 4.66, 3.98], [0.97, 10.12, 4.92], [4.83, 4.21, 4.46], [6.26, 8.82, 6.18], [9.39, 2.54, 7.54], [4.67, 3.84, 7.31], [10.08, 5.64, 6.3], [2.2, 0.97, 10.99], [9.87, 8.84, 10.68], [10.51, 6.37, 2.78], [7.52, 9.81, 8.26], [0.44, 1.01, 7.48], [0.73, 8.03, 1.32], [10.2, 9.66, 7.44], [8.12, 7.35, 7.47], [9.64, 8.48, 5.27], [2.81, 1.03, 5.87], [8.41, 0.8, 1.13], [4.14, 8.4, 8.34], [2.85, 9.1, 2.95], [11.13, 11.0, 9.61], [11.12, 1.01, 1.71], [4.09, 8.16, 0.67], [5.93, 0.74, 5.97], [4.11, 2.69, 9.76], [1.84, 3.51, 10.77], [1.44, 5.69, 9.86], [8.41, 3.38, 0.07], [0.62, 7.31, 4.92], [5.53, 7.99, 3.45], [6.27, 1.5, 0.26], [2.29, 0.7, 3.05], [2.73, 11.09, 8.6], [3.26, 6.5, 5.13], [4.99, 0.04, 9.79], [8.92, 2.78, 2.44], [6.05, 6.22, 8.99], [1.92, 9.09, 10.23], [8.74, 0.32, 6.23], [4.13, 5.23, 10.39], [10.13, 5.88, 0.28], [0.03, 2.32, 5.17], [4.7, 2.74, 1.71], [10.85, 3.75, 1.34], [6.82, 1.74, 3.46], [2.83, 5.57, 7.65], [6.8, 3.0, 8.58], [5.95, 8.62, 10.1], [7.38, 4.49, 6.24], [10.62, 2.5, 10.21], [4.45, 5.92, 2.07], [8.03, 6.95, 4.25], [4.79, 10.69, 3.62], [8.12, 6.87, 1.49]], "Ti": [[9.44, 6.13, 7.96], [5.1, 7.8, 5.2], [4.3, 4.3, 2.67], [4.6, 9.27, 2.04], [1.52, 1.02, 9.23], [1.42, 2.12, 6.41], [0.21, 8.88, 5.88], [6.3, 0.21, 4.37]]}}, "density": {"method": "The volume that VASP's r²SCAN+rVV10 gave after the learned potential's quench.", "known_error": "It was 4% from the measured density (root mean square) in 45 oxide glasses and dense films.", "g_per_cm3": 6.08}, "thermal_conductivity": {"method": "Calculated by the harmonic theory of Allen and Feldman, in r²SCAN+rVV10 without spin, by our plane-wave PAW DFT code. That relaxed the cell's atoms again at its volume, to 0.003 eV/Å, and found its force constants by perturbation theory, at 500 eV and Γ. They were interpolated to 4×4×4 wavevectors, with the long-ranged forces of the Born charges. A mode's diffusivity sums its couplings to the others by the heat flux, and we gave that sum's delta function a Gaussian's standard deviation of 1.1 meV, which is four spacings of the lower half of the modes. The modes have Bose–Einstein statistics, and the structure is frozen at every temperature. Anharmonicity, the long free paths of sound waves, any electrons' heat and a film's interfaces are left out.", "known_error": "It usually reads low, and it failed its check on films. For about 55 bulk oxide glasses at room temperature, it gave a median 0.8 of the measured value, and 0.65 to 1.1 for eight in ten. About a quarter of those were measured as diffusivities, which we multiplied by our own heat capacities. For 19 oxide and nitride films the median was 0.8 too, but that range was 0.5 to 1.6, and it predicted the changes between one laboratory's films no better than assuming none. In–Zn and In–Ga–Zn oxides read 0.45 to 0.75, and no oxide of Hf or Zr could be checked. Other temperatures are nearly unchecked, and the cold values can be much lower still, as Si₃N₄'s was at 100 K.", "cautions": ["Some of these results are doubtful; see the notes after them."], "at_300_k_w_per_m_k": 0.771, "along_x_y_and_z_at_300_k_w_per_m_k": [0.774, 0.746, 0.794], "by_temperature_w_per_m_k": {"100 K": 0.386, "150 K": 0.527, "200 K": 0.634, "250 K": 0.714, "300 K": 0.771, "400 K": 0.845, "500 K": 0.887, "600 K": 0.913}, "notes_on_the_results": {"cautions": ["In this cell, some interpolated modes away from Γ are imaginary, and are left out."]}}, "dielectric_response": {"method": "Perturbation theory in r²SCAN+rVV10 by our DFT code, on a shifted 2×2×2 mesh, with the ions' part from the harmonic modes at Γ. One soft mode can dominate that part in a cell.", "known_error": "These weren't themselves checked against measurements. In 356 oxide cells both constants were a median 2% above those of a method in VASP, whose static constant erred by about 25% against measured oxides. That one was 1.6 to 1.8 times too high for five of nine films with much La or Zr, and only 0.4 to 0.6 of the four highest measured constants, those of Nb₂O₅, SrTa₂O₆, LaLuO₃ and a bismuth borate.", "electronic_dielectric_constant": 4.48, "static_dielectric_constant": 22.4, "mean_born_charges_e": {"Hf": 5.14, "La": 4.53, "Nb": 5.6, "O": -2.46, "Ti": 4.5}}, "run_times": ["r²SCAN+rVV10 relaxation, perturbation theory with a field and Allen–Feldman sums in our DFT code (103 atoms): 809 s on 16 vCPUs (AMD EPYC)."]}